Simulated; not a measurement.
{"formula": "ZrNbAg2Ge4", "space_group": "P4mm", "property": "orbital make-up of the electronic states", "method": {"name": "r²SCAN, with Löwdin's projections of the states", "program": "our DFT code", "known_error": "In our tests on 61 crystals, our DFT code and VASP agreed within 0.05 eV on a centre and 1 point on a share nine times in ten, but another choice of orbitals often changes a share by 10 to 60% of itself, and typically moves a centre by 0.1 eV, or by 0.3 for an early metal's d and 0.7 for a metal's p."}, "notes": ["Our DFT code projects the states on free atoms' orbitals, made orthogonal by Löwdin's method, and our own script averages over energy, so counts and shares are approximate.", "A shell's centre is the mean energy of the middle 80% of its filled states, over all its element's atoms, and its marks are the means around their 10% and 90% points. Its count includes its share of the bonds, so a formally empty shell has one too.", "Energies are from the Fermi level, and states are counted down to −12 eV, or −17 for Zr 4d, Nb 4d, Ge 4s and Ge 4p. A shell may have gaps between its marks, so its centre is a mean and needn't be a level. Weight in a distant band can pull a mark far out, and the centre too.", "Densities of states are of both spins, and are converged to about 5%, except beside narrow peaks and in dips. Those at the Fermi level are averaged over about 0.1 eV, so beside a steep edge they take in its tail.", "The rest of the states lies in shells that aren't named, such as most elements' outer s, or in no orbital, as between the atoms. Most metals' empty p shells aren't projected on, so their neighbours' counts and shares take in part of that weight."], "structure": {"cell": {"a": 3.794, "c": 9.682}, "sites": [["Zr", "1a", 0, 0, 0], ["Nb", "1b", 0.5, 0.5, 0.4354], ["Ag", "2c", 0.5, 0, 0.7162], ["Ge", "1a", 0, 0, 0.5121], ["Ge", "1b", 0.5, 0.5, 0.9224], ["Ge", "2c", 0.5, 0, 0.2256]], "relaxed_in": "r²SCAN", "starting_structure": "a calculated one from the Open Quantum Materials Database"}, "values": {"filled_shells": {"Zr 4d": {"electrons_per_atom": 3.2, "centre_eV": -2.35, "lower_mark_eV": -7.2, "upper_mark_eV": -0.6}, "Nb 4d": {"electrons_per_atom": 4.4, "centre_eV": -2.54, "lower_mark_eV": -7.0, "upper_mark_eV": -0.8}, "Ag 4d": {"electrons_per_atom": 9.8, "centre_eV": -5.33, "lower_mark_eV": -6.6, "upper_mark_eV": -3.6}, "Ge 4s": {"electrons_per_atom": 1.4, "centre_eV": -8.88, "lower_mark_eV": -11.3, "upper_mark_eV": -4.1}, "Ge 4p": {"electrons_per_atom": 2.8, "centre_eV": -3.41, "lower_mark_eV": -7.7, "upper_mark_eV": -1.0}}, "states_at_the_fermi_level_per_eV_per_atom": 0.24, "mean_states_per_eV_per_atom_in_ranges_from_the_fermi_level": {"−1.5 to 0 eV": 0.42, "−0.3 to 0 eV": 0.2, "0 to 0.3 eV": 0.31, "0 to 1.5 eV": 0.37}, "shares_at_the_fermi_level_percent": {"Ge 4p": 38, "Nb 4d": 24, "Zr 4d": 21, "Ge 4s": 5, "Ag 4d": 4, "the rest": 8}, "states_at_the_fermi_level_per_eV_per_atom_of_its_element": {"Zr 4d": 0.41, "Nb 4d": 0.46, "Ag 4d": 0.035, "Ge 4s": 0.024, "Ge 4p": 0.19}}, "ground_state": {"method": "r²SCAN", "program": "our DFT code", "energy_above_hull_meV_per_atom": 104, "magnetic_order": "none"}, "notes_on_the_results": {"notes": ["Within 1.5 eV of the Fermi level the density of states, per eV and atom and averaged over about 0.1 eV, is highest (0.66) at −0.80 eV. Within 1.5 eV of the Fermi level it is lowest (0.19) at −0.20 eV."]}, "run_times": {"this_property": ["Our DFT code, r²SCAN single point with density of states (8 atoms, 324 k-points, 2,023-point k-mesh for the density of states): 2.0 min on 4 vCPUs (Intel Xeon)."]}}